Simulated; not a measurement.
{"formula": "FeMoO4F", "space_group": "P4/nmm", "property": "orbital make-up of the electronic states", "method": {"name": "r²SCAN+U (U = 2.5 eV on Fe and 2.7 eV on Mo), with Löwdin's projections of the states", "program": "our DFT code", "known_error": "In our tests on eleven compounds of Cr to Ni, VASP's U, which acts on other orbitals than our DFT code's, gave the d states 1 to 9 points more of the valence edge, in one made the lowest empty state another band's, and moved the d states' centre up by up to 0.4 eV and the anion's p down by up to 0.6 in the five where those were compared, while another choice of orbitals often changes a share by 10 to 60% of itself."}, "notes": ["Our DFT code projects the states on free atoms' orbitals, made orthogonal by Löwdin's method, and our own script averages over energy, so counts and shares are approximate.", "A shell's centre is the mean energy of the middle 80% of its filled states, over all its element's atoms, and its marks are the means around their 10% and 90% points. Its count includes its share of the bonds, so a formally empty shell has one too.", "What a shell has below the lowest energy that is counted, as in the 2s bands of N, O and F, is left out, so its count can be short.", "Energies are from the valence-band top, and states are counted down to −12 eV. A shell may have gaps between its marks, so its centre is a mean and needn't be a level. Weight in a distant band can pull a mark far out, and the centre too.", "The U lowers the filled states of the shell that it acts on and raises the empty ones, so these figures depend on its size.", "The shares of the highest filled and the lowest empty state are means over any states that are degenerate with them. Those within 0.3 eV can differ, since a flatter band nearby can outweigh that state.", "The rest of the states lies in shells that aren't named, such as most elements' outer s, or in no orbital, as between the atoms. Most metals' empty p shells aren't projected on, so their neighbours' counts and shares take in part of that weight.", "The remaining notes are on the crystal's structure and ground state.", "In our tests on oxides, the gap in r²SCAN with a U missed measured ones by 0.5 eV on average, and was about as often too wide as too narrow.", "r²SCAN+U can choose the wrong magnetic order, or give one to a crystal that really has none."], "structure": {"origin_choice": 2, "cell": {"a": 6.872, "c": 4.021}, "sites": [["Fe", "2c", 0.25, 0.25, 0.26], ["Mo", "2a", 0.75, 0.25, 0], ["O", "8i", 0.25, 0.5373, 0.2455], ["F", "2c", 0.25, 0.25, 0.7497]], "relaxed_in": "r²SCAN+U (U = 2.5 eV on Fe and 2.7 eV on Mo)", "starting_structure": "a calculated one from the Open Quantum Materials Database"}, "values": {"filled_shells": {"Fe 3d": {"electrons_per_atom": 5.5, "centre_eV": -5.93, "lower_mark_eV": -7.1, "upper_mark_eV": -2.1}, "Mo 4d": {"electrons_per_atom": 3.3, "centre_eV": -4.02, "lower_mark_eV": -5.4, "upper_mark_eV": -2.5}, "O 2p": {"electrons_per_atom": 4.8, "centre_eV": -2.46, "lower_mark_eV": -5.0, "upper_mark_eV": -0.7}, "F 2p": {"electrons_per_atom": 5.7, "centre_eV": -3.18, "lower_mark_eV": -5.6, "upper_mark_eV": -1.8}}, "shares_within_0.3_eV_of_the_valence_band_top_percent": {"O 2p": 89, "Fe 3d": 8, "Mo 4d": 1, "the rest": 3}, "shares_within_0.3_eV_of_the_conduction_band_bottom_percent": {"Fe 3d": 82, "Mo 4d": 10, "O 2p": 6, "F 2p": 2, "the rest": 1}, "shares_of_the_highest_filled_state_percent": {"O 2p": 88, "Fe 3d": 9, "Mo 4d": 1, "the rest": 2}, "shares_of_the_lowest_empty_state_percent": {"Fe 3d": 76, "Mo 4d": 16, "O 2p": 5, "the rest": 2}}, "ground_state": {"method": "r²SCAN+U", "program": "our DFT code", "energy_above_hull_meV_per_atom": 10, "magnetic_order": "antiferromagnetic"}, "run_times": {"this_property": ["Our DFT code, r²SCAN+U single point with density of states (28 atoms, 4×4×4 k-mesh, 9×9×9 k-mesh for the density of states, spin-polarised): 68 s on 16 vCPUs (AMD EPYC)."]}}